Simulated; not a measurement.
{"formula": "BaSr4Mg", "space_group": "P4/mmm", "property": "relaxed structure and formation energy", "method": {"name": "r²SCAN", "program": "dft", "known_error": "On alloys and other crystals with few anions or none in our tests, it missed measured formation enthalpies by 0.05 eV per atom and volumes by 1.5% on average. Its competing phases and elements may have used any of our builds. Put on one zero, their energies agreed within 0.13 meV per atom in nine of ten, but about one magnetic run in fifty ended in another state."}, "notes": ["A learned potential took the relaxation's first steps, and DFT finished it. No distortion of lower symmetry was looked for, except any that an order of spins or orbitals brings, so the crystal may be unstable against one.", "The hull is built from a list of measured and predicted phases of these elements, in the same method. Most of those were relaxed by a learned potential and then loosely by DFT, which in a few left the potential's cell as it was.", "The states at the Fermi level are averaged over about 0.1 eV.", "A label such as Sr1 counts that element's sites, in the structure's order.", "The formation energy is relative to bcc Ba, fcc Sr (ferromagnetic in r²SCAN, unlike the real metal; the moments lower that metal by about 8 meV per Sr atom) and hcp Mg.", "Our list of phases has no other structure of this formula, so none was compared."], "caution": "Some of these results are doubtful; see the notes after them.", "structure": {"cell": {"a": 4.242, "c": 17.304}, "sites": [["Ba", "1a", 0, 0, 0], ["Sr", "2g", 0, 0, 0.3809], ["Sr", "2h", 0.5, 0.5, 0.195], ["Mg", "1d", 0.5, 0.5, 0.5]], "relaxed_in": "r²SCAN", "before_relaxation": {"source": "a calculated one from the Alexandria database", "space_group": "P4/mmm", "cell": {"a": 4.272, "c": 16.543}, "sites": [["Ba", "1a", 0, 0, 0], ["Sr", "2g", 0, 0, 0.3783], ["Sr", "2h", 0.5, 0.5, 0.1955], ["Mg", "1d", 0.5, 0.5, 0.5]]}}, "values": {"formation_energy_eV_per_atom": -0.013, "energy_above_hull_meV_per_atom": 21, "cohesive_energy_eV_per_atom": 1.83, "band_gap_eV": 0.0, "states_at_fermi_level_per_eV_per_atom": 0.74, "unenhanced_sommerfeld_coefficient_mJ_per_K2_per_mol_of_atoms": 1.74, "density_g_per_cm3": 2.73, "volume_Å3_per_atom": 51.89, "magnetic_order": "ferrimagnetic", "kind_of_order_is_decided_in_this_method": false, "net_moment_μB_per_formula_unit": 0.03, "dimensions_of_bonding": 3, "is_polar": false, "nearest_neighbours_Å": {"Sr–Mg": 3.64, "Sr–Sr": 4.12, "Ba–Ba": 4.24}, "neighbours": {"Ba": "4 Ba at 4.24 Å and 8 Sr at 4.52 Å [cuboctahedron]", "Sr1": "4 Mg at 3.64 Å and 9 Sr (1 at 4.12, 4 at 4.24 and 4 at 4.40 Å)", "Sr2": "8 Sr (4 at 4.24 and 4 at 4.40 Å) and 4 Ba at 4.52 Å [cuboctahedron]", "Mg": "8 Sr at 3.64 Å [cube]"}, "lowest_mixture_of_other_formulas": [{"formula": "BaSr17", "space_group": "C2/m", "share_of_atoms": 0.596, "formation_energy_eV_per_atom": -0.006, "structure_is_by_analogy": true}, {"formula": "SrMg2", "space_group": "P6_3/mmc", "share_of_atoms": 0.25, "formation_energy_eV_per_atom": -0.111, "structure_is_from": "the Materials Project"}, {"formula": "Ba13Sr2", "space_group": "P-1", "share_of_atoms": 0.154, "formation_energy_eV_per_atom": -0.022, "structure_is_from": "Alexandria"}], "energy_above_that_mixture_meV_per_atom": 21}, "notes_on_the_results": {"notes": ["A rougher run with slight opposed spins ended close enough in energy to parallel spins that those may not be the lowest, so the kind of order isn't decided.", "The relaxed crystal is itself among the listed phases, one from Alexandria.", "DFT often gives a metal weak moments that the real one lacks, so this one's may not be real."]}, "run_times": {"relaxation_and_ground_state": ["The learned potential PET-MAD, first guess at the structure, which DFT may not use (6 atoms): 11 s on 4 vCPUs (Intel Xeon).", "r²SCAN single point, 9 runs: from 6 s (6 atoms, 98 k-points, light settings) to 44 s (12 atoms, 50 k-points, spin-polarised, light settings) on 4 vCPUs (AMD EPYC), summing to 4.0 min.", "r²SCAN relaxation, 3 runs (6 atoms): from 15 s (256 k-points, 8 steps) to 61 s (256 k-points, spin-polarised, 9 steps) on 16 vCPUs (AMD EPYC), summing to 94 s.", "r²SCAN single point with band energies, 2 runs (6 atoms, 256 k-points, bands at 100 k-points, spin-polarised): 23 to 26 s each on 16 vCPUs (AMD EPYC).", "Together these used 55 vCPU-minutes."]}}